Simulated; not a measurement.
{"material": "amorphous Al₇₉Si₁₆Ti₅ oxide", "nominal_atomic_percent": {"Al": 30.33, "O": 61.61, "Si": 6.14, "Ti": 1.92}, "how_its_cells_were_made": "The learned potential PET-MAD-S 1.6 cooled 6 melts of about 99 atoms (starting temperature 3000 to 3600 K) at 66 to 79 K/ps, with its pressure corrected to DFT's, to 45% of their starting temperature, and then to 300 K in a few ps. VASP, in r²SCAN+rVV10 without spin, then relaxed each glass's atoms and volume at 0 K. Springs kept the hot anions from pairing. So fast a quench leaves more disorder than a real glass has, and the composition may really crystallise or unmix.", "cell": "Number 6 of 6. One cell's values scatter about the glass's.", "atoms_in_the_cell": {"Al": 30, "O": 61, "Si": 6, "Ti": 2}, "structure": {"method": "A learned potential's quench, last relaxed in r²SCAN+rVV10 by our DFT code.", "cubic_cell_side_angstrom": 10.301, "positions_angstrom": {"Al": [[6.18, 8.29, 3.38], [5.51, 6.98, 6.58], [2.67, 0.96, 7.27], [7.67, 4.53, 0.15], [6.45, 4.9, 8.13], [4.05, 1.28, 2.09], [4.46, 0.07, 4.86], [3.31, 8.67, 8.37], [5.12, 5.83, 3.57], [9.97, 2.24, 10.19], [0.35, 2.06, 7.24], [4.74, 3.06, 10.07], [5.44, 0.23, 9.89], [2.07, 3.35, 0.46], [3.05, 7.7, 5.24], [10.11, 0.49, 5.05], [0.19, 7.71, 4.62], [2.68, 4.14, 7.86], [1.96, 7.41, 0.49], [5.73, 1.71, 7.24], [2.29, 0.17, 0.23], [9.43, 6.67, 1.69], [9.93, 4.78, 8.35], [9.8, 3.58, 5.09], [8.12, 6.08, 4.71], [6.64, 3.79, 5.54], [6.12, 7.85, 9.11], [1.64, 2.37, 3.34], [8.58, 7.88, 7.22], [1.95, 9.37, 3.09]], "O": [[6.14, 1.52, 0.75], [5.16, 5.21, 1.91], [8.41, 5.4, 1.36], [6.84, 5.65, 6.21], [7.12, 9.38, 2.38], [6.96, 9.37, 10.04], [5.32, 6.28, 8.22], [7.06, 0.79, 7.97], [2.31, 0.85, 2.68], [6.56, 1.9, 5.49], [0.88, 6.32, 1.32], [8.41, 2.89, 0.51], [1.19, 0.68, 6.32], [4.25, 0.85, 6.46], [9.78, 6.76, 8.06], [3.47, 4.49, 6.37], [7.6, 1.99, 2.91], [10.03, 3.71, 6.87], [5.01, 0.98, 3.47], [3.82, 8.09, 6.83], [8.7, 0.54, 0.96], [3.71, 2.74, 1.19], [9.1, 8.2, 0.95], [6.08, 4.14, 9.81], [9.21, 9.42, 7.64], [1.34, 7.51, 6.2], [1.44, 3.72, 2.14], [3.19, 5.17, 3.71], [1.85, 7.71, 8.93], [5.93, 9.37, 4.77], [3.25, 3.99, 9.5], [0.38, 3.82, 9.72], [9.16, 1.42, 6.37], [3.55, 6.81, 0.39], [2.93, 2.68, 4.49], [2.01, 2.52, 7.72], [9.66, 1.44, 8.67], [6.87, 7.98, 7.47], [3.99, 0.15, 0.73], [4.59, 6.79, 5.03], [0.47, 9.41, 4.09], [1.42, 5.38, 7.92], [8.23, 4.25, 4.74], [1.8, 9.02, 1.23], [4.82, 7.61, 2.5], [6.82, 6.68, 3.72], [4.82, 9.03, 9.08], [6.26, 6.95, 0.28], [4.82, 1.67, 8.88], [5.27, 4.18, 4.47], [8.48, 10.19, 4.63], [0.72, 4.71, 4.53], [1.85, 7.34, 3.77], [9.66, 6.58, 3.45], [2.48, 10.21, 8.72], [3.16, 9.31, 4.44], [0.13, 2.11, 4.24], [1.29, 1.65, 0.33], [8.19, 4.86, 8.76], [6.03, 3.47, 7.21], [9.0, 7.37, 5.61]], "Si": [[7.62, 1.74, 1.35], [7.99, 9.32, 1.0], [4.95, 6.61, 1.16], [1.06, 6.94, 7.7], [8.6, 0.59, 7.68], [3.65, 4.05, 4.85]], "Ti": [[1.43, 5.48, 3.11], [7.03, 0.71, 4.13]]}}, "density": {"method": "The volume that VASP's r²SCAN+rVV10 gave after the learned potential's quench.", "known_error": "It was 4% from the measured density (root mean square) in 45 oxide glasses and dense films.", "g_per_cm3": 3.11}, "thermal_conductivity": {"method": "Calculated by the harmonic theory of Allen and Feldman, in r²SCAN+rVV10 without spin, by our plane-wave PAW DFT code. That relaxed the cell's atoms again at its volume, to 0.003 eV/Å, and found its force constants by perturbation theory, at 500 eV and Γ. They were interpolated to 4×4×4 wavevectors, with the long-ranged forces of the Born charges. A mode's diffusivity sums its couplings to the others by the heat flux, and we gave that sum's delta function a Gaussian's standard deviation of 1.5 meV, which is four spacings of the lower half of the modes. The modes have Bose–Einstein statistics, and the structure is frozen at every temperature. Anharmonicity, the long free paths of sound waves, any electrons' heat and a film's interfaces are left out.", "known_error": "It usually reads low, and it failed its check on films. For about 55 bulk oxide glasses at room temperature, it gave a median 0.8 of the measured value, and 0.65 to 1.1 for eight in ten. About a quarter of those were measured as diffusivities, which we multiplied by our own heat capacities. For 19 oxide and nitride films the median was 0.8 too, but that range was 0.5 to 1.6, and it predicted the changes between one laboratory's films no better than assuming none. In–Zn and In–Ga–Zn oxides read 0.45 to 0.75, and no oxide of Hf or Zr could be checked. Other temperatures are nearly unchecked, and the cold values can be much lower still, as Si₃N₄'s was at 100 K.", "at_300_k_w_per_m_k": 1.32, "along_x_y_and_z_at_300_k_w_per_m_k": [1.36, 1.28, 1.32], "by_temperature_w_per_m_k": {"100 K": 0.515, "150 K": 0.808, "200 K": 1.03, "250 K": 1.2, "300 K": 1.32, "400 K": 1.48, "500 K": 1.57, "600 K": 1.63}}, "dielectric_response": {"method": "Perturbation theory in r²SCAN+rVV10 by our DFT code, on a shifted 2×2×2 mesh, with the ions' part from the harmonic modes at Γ. One soft mode can dominate that part in a cell.", "known_error": "These weren't themselves checked against measurements. In 356 oxide cells both constants were a median 2% above those of a method in VASP, whose static constant erred by about 25% against measured oxides. That one was 1.6 to 1.8 times too high for five of nine films with much La or Zr, and only 0.4 to 0.6 of the four highest measured constants, those of Nb₂O₅, SrTa₂O₆, LaLuO₃ and a bismuth borate.", "electronic_dielectric_constant": 2.86, "static_dielectric_constant": 8.89, "mean_born_charges_e": {"Al": 2.82, "O": -1.83, "Si": 3.15, "Ti": 4.04}}, "run_times": ["r²SCAN+rVV10 relaxation, perturbation theory with a field and Allen–Feldman sums in our DFT code (99 atoms): 344 s on 16 vCPUs (AMD EPYC)."]}